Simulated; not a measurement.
{"formula": "Mn2Pd3Ag", "space_group": "P4/mmm", "property": "electric field gradients and quadrupole couplings", "method": {"name": "r²SCAN", "program": "our DFT code", "known_error": "In our tests on 74 crystals, none a known magnet or with a U, 83 quadrupole couplings lay typically 10% from the measured ones, but small ones can be far off, and in four salts with nearly degenerate d orbitals Fe's Mössbauer splittings were mostly 1.6 to 3 times too large."}, "notes": ["The gradients are for atoms at rest. Vzz is the tensor's principal value of largest size. A coupling is the size of eQVzz/h, for the isotope's tabulated quadrupole moment Q (Stone, IAEA, INDC(NDS)-0833, 2021). A site's number counts its element's sites in the structure's order.", "The gradients are those of the magnetic state, whose order, uneven filling of the orbitals or slight distortion can give a site a gradient or an asymmetry that the structure's symmetry forbids. Where it makes a site's atoms differ, the largest is given. An NQR line leaves out the hyperfine field of that order, which would split it.", "The remaining notes are on the crystal's structure and ground state.", "r²SCAN can give a metal moments that are too large, or that the real one lacks, and can choose the wrong order.", "r²SCAN's large moments on Mn made several metals' volumes over 5% too large in our tests."], "caution": "Some of these results are doubtful; see the notes after them.", "structure": {"cell": {"a": 2.865, "c": 11.105}, "sites": [["Mn", "2g", 0, 0, 0.1634], ["Pd", "1c", 0.5, 0.5, 0], ["Pd", "2h", 0.5, 0.5, 0.3179], ["Ag", "1b", 0, 0, 0.5]], "relaxed_in": "r²SCAN", "starting_structure": "a calculated one from the Alexandria database"}, "values": {"sites": {"Mn": {"Vzz_1e21_V_per_m2": -1.45, "asymmetry": 0.0, "Vzz_axis": "along c", "isotope": "55Mn", "quadrupole_coupling_size_MHz": 11.6, "highest_NQR_line_MHz": 3.47}, "Pd1": {"Vzz_1e21_V_per_m2": 5.1, "asymmetry": 0.0, "isotope": "105Pd", "quadrupole_coupling_size_MHz": 81.4, "highest_NQR_line_MHz": 24.4}, "Pd2": {"Vzz_1e21_V_per_m2": 3.1, "asymmetry": 0.0, "isotope": "105Pd", "quadrupole_coupling_size_MHz": 49.5, "highest_NQR_line_MHz": 14.8}, "Ag": {"Vzz_1e21_V_per_m2": -1.08, "asymmetry": 0.0}}}, "ground_state": {"method": "r²SCAN", "program": "our DFT code", "energy_above_hull_meV_per_atom": 5, "magnetic_order": "antiferromagnetic"}, "notes_on_the_results": {"notes": ["By Löwdin's projections, Mn's d orbitals hold 5.44 electrons, and dxy + dx²−y² − (dxz + dyz)/2 − dz² is −0.01, with z along the axis of Vzz. These counts move charge from anions to cations, so they compare only between sites with like neighbours, and to about 0.03 electron. A positive imbalance makes Vzz more positive, but uneven p orbitals, which aren't counted, often outweigh it.", "The gradient at Pd1 and Pd2 is what is left of large parts that cancel. In our repeats of gradients over 0.3 × 10²¹ V/m² that passed our other checks, our DFT code's and VASP's sizes differed by over a quarter at 3 of 36 sites of Pd and 12 of 55 of Pt.", "At Pd1, Pd2 and Ag, a coarser mesh of k-points may change the gradient by up to a quarter, or by 0.04 × 10²¹ V/m² where it is small."]}, "run_times": {"this_property": ["Our DFT code, r²SCAN single point with electric field gradients, 2 runs (12 atoms, spin-polarised): 16 s (486 k-points) and 72 s (968 k-points) on 16 vCPUs.", "Our DFT code, r²SCAN single point (12 atoms, 486 k-points, spin-polarised): 20 s on 16 vCPUs (AMD EPYC).", "Together these used 29 vCPU-minutes."]}}